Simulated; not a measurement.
{"formula": "Bi3O4F", "space_group": "R-3m", "property": "Bader charges", "method": {"name": "r²SCAN, with Bader's analysis of the density", "program": "our DFT code", "known_error": "In our tests on over 100 crystals, our DFT code's and VASP's mean charges of an element differed by 0.01 e in the median, and by about 0.3 e at most, in perchlorates, where our DFT code's match a calculation with all the electrons."}, "notes": ["Sites are numbered by element in the order of the structure's list, and are given only where an element's atoms differ by 0.05 e or more.", "A Bader charge is not an oxidation state: in a salt it's usually smaller, and in an alloy it also counts how the atoms share the space.", "Our own script averages the atoms' charges, and gives any maximum of the density on a bond between two like atoms of a non-metal or metalloid to those atoms.", "The values leave out spin–orbit coupling.", "The remaining notes are on the crystal's structure and ground state.", "With spin–orbit coupling a gap in r²SCAN is usually too narrow, so it needn't be nearer the real one than the gap without."], "caution": "The crystal's structure or ground state is in some doubt; see the notes after the results.", "values": {"mean_charges_e": {"Bi": 1.97, "O": -1.26, "F": -0.85}, "charges_of_unlike_sites_e": {"Bi1": 2.02, "Bi2": 1.94}, "mean_basin_volumes_Å3": {"Bi": 18.5, "O": 14.1, "F": 13.7}}, "structure": {"cell": {"a": 3.927, "c": 28.247}, "sites": [["Bi", "3a", 0, 0, 0], ["Bi", "6c", 0, 0, 0.2249], ["O", "6c", 0, 0, 0.0931], ["O", "6c", 0, 0, 0.3], ["F", "3b", 0, 0, 0.5]], "relaxed_in": "r²SCAN", "starting_structure": "a calculated one from the Alexandria database"}, "ground_state": {"method": "r²SCAN", "program": "our DFT code", "energy_above_hull_meV_per_atom": 32, "magnetic_order": "none"}, "notes_on_the_results": {"notes": ["The remaining notes are on the crystal's structure and ground state.", "Another structure of this formula, one from the Materials Project in space group P2/c, lies 18 meV per atom below the crystal.", "Without spin–orbit coupling, a wide gap in r²SCAN of an oxide of Bi is typically within about 10% of the measured edge of absorption."]}, "run_times": {"this_property": ["Our DFT code, r²SCAN single point with Bader charges (8 atoms, 392 k-points): 11 s on 4 vCPUs (AMD EPYC)."]}}